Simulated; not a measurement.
{"formula": "RbLi2(NH2)3", "space_group": "Cmcm", "property": "Seebeck coefficient against doping and temperature", "of": {"carriers": "electrons"}, "method": {"name": "Boltzmann equation at a constant relaxation time, on HSE06's bands with spin–orbit coupling, as our own script fitted them to its levels and r²SCAN's", "program": "The DFT code and BoltzTraP2 26.3.1", "known_error": "In our only tests with gaps over 1 eV in r²SCAN, on three oxides and TiCoSb, whose gaps reach 2.2 eV, it fell short of all 14 measured coefficients, typically by a third."}, "notes": ["BoltzTraP2 interpolated the bands from 143 k-points that symmetry leaves distinct, and misses further points near the edges by about 1 meV.", "Each mass is that of one parabolic band with as many electrons and the same conductivity or Seebeck coefficient.", "The values without an axis are for grains of all orientations side by side.", "While one sign of carrier conducts, the coefficient depends on how the relaxation time changes with energy, and not on its length. The second set of values has scattering in proportion to the density of states, which in doped crystals missed measurements by more, nearly always falling short, and sometimes had the wrong sign.", "The highest power factor is sought among the dopings of 10¹⁷ to 10²¹ per cm³ that give the coefficient the carriers' own sign, and leave the Fermi level within 0.5 eV of the gap.", "Doping only moves the Fermi level in the static crystal's bands, which is crude at 10²¹ per cm³. Phonon drag and polarons are left out, and whether the crystal can be so doped or so heated isn't calculated.", "The remaining notes are on the crystal's structure and ground state.", "The gap in r²SCAN+rVV10 is typically 20 to 30% too narrow, by our tests."], "caution": "Some of these results are doubtful; see the notes after them.", "structure": {"cell": {"a": 8.504, "b": 10.826, "c": 5.21}, "sites": [["Rb", "4c", 0, 0.2159, 0.25], ["Li", "8e", 0.3544, 0, 0], ["N", "4c", 0, 0.599, 0.25], ["N", "8g", 0.2249, 0.8979, 0.25], ["H", "8g", 0.0927, 0.6589, 0.25], ["H", "8g", 0.1144, 0.9348, 0.25], ["H", "8g", 0.202, 0.8056, 0.25]], "relaxed_in": "r²SCAN+rVV10", "starting_structure": "a calculated one from the Materials Project"}, "values": {"net_doping_per_cm3": [1e+18, 1e+19, 1e+20, 1e+21], "seebeck_coefficient_microvolt_per_K": {"300 K": [-402, -211, -68, null], "600 K": [-492, -297, -124, null], "900 K": [-546, -349, -166, null]}, "seebeck_coefficient_with_scattering_by_density_of_states_microvolt_per_K": {"300 K": [-352, -168, -43, null], "600 K": [-442, -249, -85, null], "900 K": [-494, -298, -121, null]}, "seebeck_coefficient_by_axis_microvolt_per_K": {"a": {"300 K": [-402, -212, -68, null], "600 K": [-493, -298, -124, null], "900 K": [-547, -350, -167, null]}, "b": {"300 K": [-402, -211, -68, null], "600 K": [-493, -297, -124, null], "900 K": [-546, -350, -166, null]}, "c": {"300 K": [-401, -211, -67, null], "600 K": [-491, -296, -122, null], "900 K": [-545, -348, -164, null]}}, "conductivity_over_relaxation_time_1e18_per_ohm_m_s": {"300 K": [0.057, 0.56, 5.4, null], "600 K": [0.055, 0.54, 5.2, null], "900 K": [0.053, 0.53, 5.1, null]}, "conductivity_over_relaxation_time_by_axis_1e18_per_ohm_m_s": {"a": {"300 K": [0.056, 0.56, 5.3, null], "600 K": [0.054, 0.54, 5.2, null], "900 K": [0.053, 0.53, 5.1, null]}, "b": {"300 K": [0.049, 0.49, 4.7, null], "600 K": [0.047, 0.47, 4.6, null], "900 K": [0.046, 0.46, 4.4, null]}, "c": {"300 K": [0.065, 0.64, 6.1, null], "600 K": [0.062, 0.62, 5.9, null], "900 K": [0.06, 0.59, 5.7, null]}}, "fermi_level_above_the_conduction_band_bottom_eV": {"300 K": [-0.06, 0.01, 0.15, null], "600 K": [-0.17, -0.04, 0.14, null], "900 K": [-0.3, -0.12, 0.11, null]}, "conductivity_mass_in_electron_masses": {"300 K": [0.5, 0.5, 0.53, null], "600 K": [0.52, 0.52, 0.54, null], "900 K": [0.53, 0.54, 0.55, null]}, "seebeck_mass_in_electron_masses": {"300 K": [0.49, 0.49, 0.5, null], "600 K": [0.5, 0.5, 0.5, null], "900 K": [0.5, 0.5, 0.51, null]}, "highest_power_factor_over_relaxation_time_1e10_W_per_m_K2_s": {"300 K": 2.9, "600 K": 8.0, "900 K": 14}, "doping_at_that_power_factor_per_cm3": {"300 K": 3e+19, "600 K": 8e+19, "900 K": 2e+20}, "seebeck_coefficient_at_that_power_factor_microvolt_per_K": {"300 K": -131, "600 K": -136, "900 K": -137}, "gap_of_these_bands_eV": 3.51}, "ground_state": {"method": "r²SCAN+rVV10", "program": "dft", "energy_above_hull_meV_per_atom": 10, "magnetic_order": "none"}, "notes_on_the_results": {"notes": ["The bands are r²SCAN's, corrected by a fit to HSE06's own levels at 42 k-points. Near the edges the fit misses a point that is left out of it by about 1 meV, on average.", "The bands have a gap of 3.51 eV, against a gap of 2.67 eV in r²SCAN with spin–orbit coupling.", "Within 0.3 eV of their bottom, the conduction bands have minima at Γ (one valley).", "A null Seebeck coefficient at one doping is where the Fermi level would lie over 0.5 eV beyond the gap, which wasn't calculated."]}, "run_times": {"this_property": ["r²SCAN single point (24 atoms, 48 k-points): 9 s on 4 vCPUs (AMD EPYC).", "r²SCAN single point (24 atoms, 180 k-points): 6 s on 16 vCPUs (AMD EPYC).", "r²SCAN single point with band energies (24 atoms, 48 k-points, bands at 67 k-points): 7 s on 16 vCPUs (AMD EPYC).", "r²SCAN single point with band energies (24 atoms, 48 k-points, bands at 4 k-points): 4 s on 4 vCPUs (AMD EPYC).", "r²SCAN+SOC single point with band energies, 4 runs (24 atoms, 48 k-points): from 11 s (bands at 12 k-points) to 39 s (bands at 96 k-points) on 16 vCPUs (Intel Xeon), summing to 88 s.", "Gaussian-process model of a hybrid's correction to the bands, 3 runs: 1 s each on 4 vCPUs (AMD EPYC), summing to 3 s.", "HSE06+SOC single point with band energies, 2 runs (24 atoms, 36 k-points, light settings): 67 s (bands at 12 k-points) and 2.5 min (bands at 18 k-points) on 16 vCPUs (Intel Xeon).", "BoltzTraP2, band interpolation and Boltzmann transport (24 atoms, 5 bands, 143 irreducible k-points): 3 s on 4 vCPUs (AMD EPYC).", "BoltzTraP2, band interpolation and search for valleys (24 atoms, 5 bands, 143 irreducible k-points): 2 s on 4 vCPUs (AMD EPYC).", "Together these used 86 vCPU-minutes."]}}